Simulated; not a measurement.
{"material": "amorphous SiO₂/largely crystalline HfO₂ with an oxide layer of 75% Sr and 25% V", "family": "dipole layers between amorphous silica and largely crystalline hafnia", "design": {"dopant": "V", "codopant": "Sr", "share": 75}, "added_cations_1e14_per_cm2": {"Sr": 5.44, "V": 1.81}, "method": "Learned potentials made this structure. NEP89 quenched the two films, and PET-MAD relaxed them, and then, with every mass set to 25 u, melted the middle of the stack at 5000 K, held it at 3200 K for 4.5 ps, cooled it to 1400 K in 9 ps and then to 100 K, and relaxed it. r²SCAN at 500 eV (PAW, Γ point, dipole correction) then relaxed it for up to 12 steps, towards 0.12 eV/Å. Atoms tagged 0 stayed where the potentials put them, and those tagged 2 moved as one body. The undoped stacks' and crystalline oxides' values were calculated beforehand in the DFT code, with the same PAW files. A threshold shift is the vacuum step of a blank, which is the same stack with a layer of HfO₂, less this stack's.", "check_against_measurements": "This method missed its check: for six elements, differences between mean shifts were 0.32 V off, where 0.25 was allowed and predicting no change gives 0.44. That supports a large change's direction, and not its size. The other quantities are unchecked. Measured with Sr alone, in other stacks: the most negative of five caps of unknown dose (Kirsch et al., Applied Physics Letters, 2008), whose shifts were 0.25 to 0.6 V in size (Sivasubramani et al., VLSI Symposium 2007). No measured shift was compared for V.", "limits": "There is no silicon channel, gate metal or fixed charge, and the layer was put at the interface by hand. The potentials have no explicit long-range electrostatics. PET-MAD's energies favour large dipoles more than r²SCAN's do, so it probably exaggerates differences between layers. The slab's free faces can set its gap. The melt's height is fixed by an assumed volume for each oxide, which the added thickness mostly repeats.", "note": "This is one small glass. Its step scatters from glass to glass by 0.6 to 1.2 V, depending on the layer, so only the mean of many is a prediction. A state's shares are as the DFT code divides it among the atoms, and another division would give other shares.", "zero_of_the_shifts": "The blank only adds HfO₂ to HfO₂, which should shift nothing, yet its vacuum step lies 0.26 ± 0.05 V from that of the stack with no layer, for an unknown cause. So the zero of these shifts is unsure by about that much, and those from the blank were mostly more negative than the measured ones.", "threshold_shift_of_all_cells_V": {"mean": -0.966, "standard_error": 0.083, "cells": 128, "mean_from_the_stack_with_no_layer": -0.702}, "r2SCAN": {"vacuum_step_hafnia_less_silica_eV": -0.508, "slab_gap_eV": 2.644, "highest_filled_state_shares": {"O": 0.95, "Si": 0.0, "Hf": 0.05, "Sr": 0.01, "V": 0.0}, "lowest_empty_state_shares": {"O": 0.28, "Si": 0.0, "Hf": 0.04, "Sr": 0.01, "V": 0.68}, "threshold_shift_V": -0.376, "largest_force_left_eV_per_angstrom": 0.118, "dopants": {"Sr": {"effective_coordination_number": 5.21, "oxygen_bond_angstrom": 2.518, "share_of_its_oxygens_on_Si": 0.22, "share_of_its_oxygens_on_Hf": 0.67}, "V": {"effective_coordination_number": 3.98, "oxygen_bond_angstrom": 1.735, "share_of_its_oxygens_on_Si": 0.0, "share_of_its_oxygens_on_Hf": 0.62}}, "Si_O_Si_bridges": 46, "oxygens_on_one_Si": 4, "O_O_bonds": 0}, "structure_from_the_learned_potentials": {"cell_angstrom": [10.5, 10.5, 29.0], "elements": "O Si O O O O Si O O O Si O O Si O O Si Si Si O O Si O O O Si Si O Si O O O Si O O Si Si O O Si O Si O Si O O O O Si Si O O Si O O Si O O Si O O O O O O O Si O O O Si O O O Hf O O O O O Hf O O Hf O O Hf O O O Hf O O O Hf O O O Hf O Hf O O O O O O O O O O O Hf O O Hf Hf Hf O O Hf O O Hf Hf Hf Hf Hf Hf Hf O O O Hf Hf Hf O O O O O O Hf O O O O Sr O Sr O O Sr V V O O O Sr Sr O O Sr", "tags": "0100100010110011011101001011001101001001100010000001001000010111011011111122122211121122122121122121112221121222221121222221212221111111211112121111111111111111111", "positions_angstrom": [[7.891, 5.193, 6.24], [9.332, 1.702, 10.305], [6.822, 0.282, 7.969], [1.609, 0.13, 7.92], [1.9, 1.542, 10.184], [0.536, 1.276, 5.798], [8.693, 3.921, 6.904], [8.406, 7.182, 7.941], [2.85, 9.462, 11.211], [0.491, 7.145, 7.833], [9.043, 4.581, 10.017], [7.814, 1.786, 9.777], [2.058, 3.404, 5.29], [9.74, 7.282, 8.88], [9.812, 6.027, 9.982], [6.847, 8.743, 9.896], [4.563, 2.6, 8.178], [2.005, 8.078, 11.332], [3.885, 4.031, 10.717], [7.586, 4.738, 10.666], [5.439, 8.671, 7.673], [9.585, 9.244, 11.304], [3.94, 5.146, 5.151], [1.858, 6.798, 5.56], [3.283, 5.189, 9.801], [4.308, 0.776, 5.85], [6.629, 5.154, 11.884], [2.416, 7.024, 12.423], [6.03, 9.64, 8.823], [7.02, 7.79, 5.767], [5.272, 9.132, 11.919], [0.626, 8.9, 11.92], [7.302, 1.797, 8.236], [9.714, 8.64, 9.772], [4.41, 7.724, 5.405], [0.564, 7.515, 6.237], [5.849, 7.934, 10.903], [9.622, 7.086, 5.609], [4.414, 2.258, 5.101], [2.473, 1.818, 11.686], [9.522, 0.414, 11.269], [1.221, 1.483, 8.722], [6.127, 2.892, 8.276], [3.434, 6.524, 5.887], [5.158, 4.479, 11.612], [3.928, 3.719, 7.224], [5.436, 10.142, 5.492], [4.317, 1.161, 7.441], [8.194, 6.815, 6.36], [3.628, 3.622, 5.635], [8.135, 2.38, 6.952], [2.805, 3.443, 11.829], [0.884, 2.815, 6.219], [3.536, 6.479, 7.497], [10.135, 1.407, 8.937], [1.424, 10.497, 6.298], [8.848, 4.271, 8.464], [2.868, 0.084, 5.562], [5.616, 8.594, 6.056], [9.729, 3.255, 10.759], [0.703, 9.109, 5.979], [6.488, 6.785, 11.788], [3.967, 1.087, 11.914], [4.868, 10.392, 9.685], [10.112, 3.799, 6.13], [4.103, 2.781, 9.714], [3.396, 6.666, 9.149], [1.507, 2.741, 7.735], [4.696, 7.336, 9.915], [8.558, 8.637, 12.321], [4.257, 10.186, 11.153], [2.127, 7.494, 9.787], [0.77, 8.489, 17.541], [8.407, 8.51, 18.096], [10.08, 0.527, 22.37], [8.333, 9.911, 22.083], [10.169, 8.489, 19.982], [6.581, 9.589, 23.894], [8.332, 7.187, 21.891], [8.328, 1.937, 21.883], [0.999, 10.179, 13.895], [3.024, 5.947, 20.232], [3.127, 1.122, 20.106], [4.83, 8.441, 23.472], [1.52, 6.135, 18.062], [5.179, 8.644, 16.954], [1.329, 8.443, 23.475], [1.329, 4.664, 22.085], [6.948, 1.206, 13.963], [4.83, 9.912, 22.08], [8.329, 3.188, 23.469], [6.585, 0.826, 20.314], [8.331, 4.662, 22.083], [0.982, 0.644, 18.129], [8.423, 7.208, 19.714], [3.081, 1.896, 23.839], [3.085, 7.147, 23.848], [7.346, 10.008, 15.907], [6.58, 5.776, 22.374], [4.633, 3.712, 18.926], [9.972, 9.835, 18.538], [8.208, 2.272, 15.988], [4.828, 4.664, 22.084], [6.577, 7.148, 23.842], [6.579, 1.896, 23.837], [2.992, 8.508, 19.511], [5.633, 7.376, 14.535], [4.826, 7.188, 21.888], [4.746, 6.299, 18.285], [4.828, 1.937, 21.883], [10.076, 1.895, 23.842], [1.329, 9.912, 22.082], [3.08, 0.527, 22.368], [1.327, 7.19, 21.893], [0.384, 8.388, 14.849], [8.375, 1.892, 19.782], [8.331, 8.44, 23.474], [3.101, 4.858, 18.182], [3.079, 9.589, 23.895], [1.326, 1.94, 21.885], [4.828, 3.188, 23.469], [10.082, 9.587, 23.898], [10.077, 7.145, 23.851], [1.324, 7.254, 19.73], [10.079, 5.778, 22.377], [1.201, 1.916, 19.639], [1.328, 3.19, 23.471], [6.582, 0.525, 22.367], [3.079, 5.778, 22.376], [6.66, 9.738, 17.921], [9.98, 3.041, 19.556], [3.599, 4.972, 16.192], [8.342, 0.556, 18.273], [6.44, 4.942, 18.505], [4.672, 7.524, 19.873], [4.967, 1.849, 19.624], [6.579, 4.336, 23.897], [6.538, 6.05, 20.254], [10.114, 6.031, 20.228], [1.885, 3.335, 18.402], [6.315, 8.596, 19.579], [10.079, 4.336, 23.899], [4.855, 6.743, 16.181], [3.078, 4.336, 23.899], [6.327, 5.319, 16.497], [5.174, 0.702, 18.006], [2.753, 7.426, 15.776], [10.167, 4.549, 17.753], [2.613, 10.251, 14.908], [2.991, 9.97, 17.442], [10.07, 0.595, 20.273], [0.395, 5.929, 15.652], [2.293, 5.372, 14.028], [1.069, 7.444, 16.107], [8.15, 0.856, 15.103], [1.451, 1.332, 12.786], [7.222, 4.875, 13.324], [7.054, 3.121, 18.987], [5.163, 9.742, 14.477], [6.363, 3.463, 14.983], [8.241, 5.79, 18.334], [9.8, 0.442, 14.6], [8.008, 7.208, 14.106]]}, "structure_after_r2SCAN": {"cell_angstrom": [10.5, 10.5, 29.0], "elements": "O Si O O O O Si O O O Si O O Si O O Si Si Si O O Si O O O Si Si O Si O O O Si O O Si Si O O Si O Si O Si O O O O Si Si O O Si O O Si O O Si O O O O O O O Si O O O Si O O O Hf O O O O O Hf O O Hf O O Hf O O O Hf O O O Hf O O O Hf O Hf O O O O O O O O O O O Hf O O Hf Hf Hf O O Hf O O Hf Hf Hf Hf Hf Hf Hf O O O Hf Hf Hf O O O O O O Hf O O O O Sr O Sr O O Sr V V O O O Sr Sr O O Sr", "tags": "0100100010110011011101001011001101001001100010000001001000010111011011111122122211121122122121122121112221121222221121222221212221111111211112121111111111111111111", "positions_angstrom": [[7.891, 5.193, 6.24], [9.327, 1.716, 10.313], [6.822, 0.282, 7.969], [1.609, 0.13, 7.92], [1.905, 1.512, 10.174], [0.536, 1.276, 5.798], [8.693, 3.921, 6.904], [8.406, 7.182, 7.941], [2.856, 9.411, 11.214], [0.491, 7.145, 7.833], [9.028, 4.589, 10.01], [7.814, 1.796, 9.773], [2.058, 3.404, 5.29], [9.74, 7.282, 8.88], [9.806, 6.033, 9.99], [6.858, 8.746, 9.878], [4.563, 2.6, 8.178], [1.97, 8.053, 11.288], [3.89, 4.016, 10.711], [7.533, 4.725, 10.558], [5.439, 8.671, 7.673], [9.548, 9.235, 11.262], [3.94, 5.146, 5.151], [1.858, 6.798, 5.56], [3.295, 5.19, 9.81], [4.308, 0.776, 5.85], [6.649, 5.158, 11.825], [2.284, 6.906, 12.3], [6.03, 9.64, 8.823], [7.02, 7.79, 5.767], [5.276, 9.122, 11.88], [0.604, 8.912, 11.855], [7.302, 1.797, 8.236], [9.7, 8.657, 9.727], [4.41, 7.724, 5.405], [0.564, 7.515, 6.237], [5.854, 7.933, 10.877], [9.622, 7.086, 5.609], [4.414, 2.258, 5.101], [2.426, 1.775, 11.693], [9.511, 0.411, 11.255], [1.221, 1.483, 8.722], [6.127, 2.892, 8.276], [3.434, 6.524, 5.887], [5.165, 4.432, 11.629], [3.928, 3.719, 7.224], [5.436, 10.142, 5.492], [4.317, 1.161, 7.441], [8.194, 6.815, 6.36], [3.628, 3.622, 5.635], [8.135, 2.38, 6.952], [2.792, 3.406, 11.797], [0.884, 2.815, 6.219], [3.536, 6.479, 7.497], [10.135, 1.436, 8.943], [1.424, 10.497, 6.298], [8.848, 4.271, 8.464], [2.868, 0.084, 5.562], [5.616, 8.594, 6.056], [9.717, 3.276, 10.774], [0.703, 9.109, 5.979], [6.514, 6.772, 11.711], [3.92, 1.053, 11.924], [4.857, 10.393, 9.674], [10.112, 3.799, 6.13], [4.104, 2.769, 9.709], [3.397, 6.667, 9.143], [1.507, 2.741, 7.735], [4.697, 7.34, 9.89], [8.549, 8.623, 12.292], [4.244, 10.165, 11.14], [2.123, 7.515, 9.725], [0.581, 8.078, 17.284], [8.09, 8.1, 17.488], [9.734, 0.004, 21.75], [7.987, 9.388, 21.463], [9.76, 8.04, 19.473], [6.235, 9.066, 23.275], [7.986, 6.664, 21.271], [7.982, 1.414, 21.264], [0.722, 10.129, 13.801], [2.651, 5.444, 19.585], [2.785, 0.702, 19.424], [4.484, 7.918, 22.852], [1.126, 5.725, 17.392], [4.844, 8.223, 16.726], [0.983, 7.92, 22.856], [0.983, 4.141, 21.466], [6.813, 1.008, 13.626], [4.484, 9.389, 21.461], [7.983, 2.665, 22.85], [6.248, 0.206, 19.608], [7.984, 4.139, 21.464], [0.596, 0.262, 17.537], [8.053, 6.754, 19.116], [2.735, 1.373, 23.22], [2.738, 6.624, 23.228], [6.999, 9.755, 15.548], [6.234, 5.253, 21.755], [4.248, 3.229, 18.163], [9.646, 9.408, 18.024], [7.668, 2.163, 15.786], [4.482, 4.141, 21.464], [6.231, 6.625, 23.223], [6.233, 1.373, 23.218], [2.682, 8.048, 19.099], [5.423, 7.235, 14.228], [4.48, 6.665, 21.268], [4.398, 5.82, 17.734], [4.482, 1.414, 21.264], [9.73, 1.372, 23.223], [0.983, 9.39, 21.463], [2.733, 0.004, 21.749], [0.98, 6.667, 21.274], [0.06, 8.35, 14.728], [8.046, 1.483, 19.207], [7.985, 7.917, 22.854], [2.723, 4.44, 17.585], [2.732, 9.066, 23.276], [0.98, 1.417, 21.266], [4.482, 2.665, 22.85], [9.736, 9.064, 23.279], [9.731, 6.622, 23.232], [0.943, 6.814, 19.141], [9.733, 5.255, 21.758], [0.853, 1.518, 19.032], [0.982, 2.668, 22.852], [6.236, 0.002, 21.748], [2.732, 5.256, 21.756], [6.354, 9.4, 17.629], [9.605, 2.619, 18.92], [3.213, 4.647, 15.589], [8.065, 0.183, 17.69], [6.058, 4.468, 17.924], [4.378, 7.07, 19.286], [4.668, 1.46, 19.024], [6.233, 3.814, 23.278], [6.17, 5.529, 19.655], [9.784, 5.554, 19.599], [1.48, 2.941, 17.778], [6.139, 8.044, 19.154], [9.733, 3.813, 23.28], [4.518, 6.41, 15.699], [2.732, 3.814, 23.28], [5.925, 4.942, 15.94], [4.858, 0.354, 17.393], [2.412, 7.125, 15.333], [9.777, 4.098, 17.08], [2.362, 10.068, 14.719], [2.692, 9.63, 17.178], [9.738, 0.167, 19.686], [-0.072, 5.773, 15.081], [1.822, 5.036, 13.611], [0.77, 7.131, 15.751], [7.828, 0.714, 14.933], [1.357, 1.352, 12.771], [7.296, 4.83, 13.219], [6.564, 2.691, 18.732], [4.858, 9.561, 14.372], [5.96, 3.234, 14.339], [7.866, 5.333, 17.729], [9.546, 0.46, 14.557], [7.919, 7.23, 14.19]]}, "run_times": ["melt and quench of 2 cells with the learned potential PET-MAD, 64 runs (163 atoms): 2,560 to 5,248 s each on 4 vCPUs (AMD EPYC, Intel Xeon).", "r²SCAN relaxation, 128 runs (163 atoms): 107 to 1,574 s each on 16 vCPUs (AMD EPYC, Intel Xeon).", "HSE06 single point, 4 runs (163 atoms): 439 to 1,027 s each on 16 vCPUs (AMD EPYC, Intel Xeon)."]}